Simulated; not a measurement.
{"material": "Pnma Nb₂C(011) on Fm-3m Pt(100)", "family": "joints between two conductors", "design": {"substrate": "Pt", "film": "Nb2C", "fit": 1}, "method": "One abrupt interface between two stoichiometric slabs in vacuum, at 0 K, with the film strained to the substrate. Indices are on the axes of each space group's standard setting. Each crystal was relaxed beforehand in r²SCAN+rVV10 in VASP. The learned potential PET-MAD ranked its faces and endings, and with D3 chose the arrangement, and but for magnetic metals and some other magnets set the film's thinning and inner displacements and each slab's far face, which DFT holds as they are. r²SCAN+rVV10 in our DFT code (PAW, 480 eV, dipole correction) relaxed up to 6 Å on each side of the interface, and the same atoms of each slab alone, for up to three pairs of endings. The values are those of the pair with the highest work of separation less the cost of its two cuts, which is the potential's less what the bare slabs gain in DFT.", "check_against_measurements": {"summary": "The works were compared with published values for 30 pairs. The 6 pairs of solid elements, whose values rest on estimated surface energies, were 0.27 J/m² off (root mean square), but the 24 of a metal on a carbide, nitride or boride, mostly measured as liquid drops and then raised by 28% (the median by which the solid metals' calculated surface energies exceed their liquids' measured surface tensions), were 1.3 J/m² too high on average, and their differences hardly beat predicting none (1.15 against 1.26 J/m²). The work functions of 41 faces, nearly all of elements, were 0.31 eV off, and 0.11 eV too low on average. Works between other compounds, and the distance, are unchecked. About a fifth of the library was added after this comparison: most of its magnets, ordered alloys and semimetals, every crystal of over 24 atoms, and those with Pr, Nd or a noble gas.", "properties": {"work of separation": {"bar": "missed, with an error in a change of 1.18 J/m², against a bar of 0.45 and 1.44 for predicting no change", "least_change_taken_as_resolved": "1.45 J/m²"}, "contact potential": {"bar": "missed, with an error in a change of 0.41 eV, against a bar of 0.30 and 0.82 for predicting no change", "least_change_taken_as_resolved": "0.45 eV"}}}, "warnings": ["Nothing tests how far the two crystals would react in time, or whether this interface could be grown. Other faces, endings or oxygen contents can give very different values."], "caution": "Some of these results are doubtful; see the notes after them.", "substrate": {"formula": "Pt", "space_group": "Fm-3m", "lattice_lengths_A": [3.935, 3.935, 3.935], "face": "(100)", "cells_in_the_ending": 1, "outer_planes_before_relaxing": "Pt, Pt at 2.0 Å", "bare_work_function_eV": 5.83}, "film": {"formula": "Nb2C", "space_group": "Pnma", "lattice_lengths_A": [10.951, 3.088, 4.964], "face": "(011)", "cells_in_the_ending": 1, "outer_planes_before_relaxing": "Nb₂, C₂ at 0.6 Å, Nb₄ at 1.3 Å, C₂ at 1.9 Å (the cut goes through a plane of Nb₄, and leaves it partly filled, with Nb₂)", "on_the_relaxed_bare_face": "each element's outermost atom lies at a depth of 0.0 Å for Nb and 0.4 Å for C", "note": "The lattice lengths are the unstrained crystal's, and the bare levels the strained film's.", "bare_work_function_eV": 3.89}, "fit": "1 cell of Nb₂C(011) on 8 of Pt(100), with [01-1] along [011], in 61.9 Å² and 108 atoms; the film is strained by +1.7% and −4.8% in the plane and +1.9% along its normal", "values": {"work_of_separation_J_per_m2": 4.93, "shortest_distance_across_A": 2.07, "contact_potential_eV": -1.94}, "standard_errors": {}, "definitions": {"work_of_separation_J_per_m2": "The energy to part the interface into two relaxed slabs, with the film still strained.", "shortest_distance_across_A": "The shortest distance between an atom of the substrate and one of the film.", "contact_potential_eV": "The film's work function less the substrate's, on the bare faces that join."}, "search": ["the learned potential PET-MAD, with D3's dispersion, relaxed 32 placings, and has a work of separation of 4.77 J/m² for this one", "Nb₂C ends, before relaxing and in one cell of its face, in Nb₂, C₂ at 0.6 Å, Nb₄ at 1.3 Å, C₂ at 1.9 Å (the cut goes through a plane of Nb₄, and leaves it partly filled, with Nb₂)"], "other_endings": [], "bonding": "shortest distance across 2.07 Å (C–Pt, the film's atom first); contacts within 1.17 times their covalent radii and 0.7 Å of both atoms' shortest: C–Pt 6.5 per nm² at 2.07–2.09 Å, Nb–Pt 19.4 per nm² at 2.50–3.01 Å", "structure": {"cell_A": [[5.566, 0.0, 0.0], [0.0, 11.131, 0.0], [0.0, 0.0, 38.4]], "symbols": "Pt Pt Pt Pt Pt Pt Pt Pt Pt Pt Pt Pt Pt Pt Pt Pt Pt Pt Pt Pt Pt Pt Pt Pt Pt Pt Pt Pt Pt Pt Pt Pt Pt Pt Pt Pt Pt Pt Pt Pt Pt Pt Pt Pt Pt Pt Pt Pt Nb Nb C C Nb Nb Nb Nb C C Nb Nb Nb Nb C C Nb Nb Nb Nb C C Nb Nb Nb Nb C C Nb Nb Nb Nb C C Nb Nb Nb Nb C C Nb Nb Nb Nb C C Nb Nb Nb Nb C C Nb Nb Nb Nb C C Nb Nb", "substrate_atoms": 48, "positions_from_the_learned_potential_A": [[1.39, 1.39, 7.23], [5.57, 11.13, 9.15], [1.39, 1.39, 11.11], [0.02, 11.1, 13.1], [1.41, 1.56, 14.94], [5.53, 0.35, 16.84], [1.39, 4.18, 7.23], [5.57, 2.78, 9.15], [1.39, 4.17, 11.11], [0.01, 2.82, 13.06], [1.65, 4.2, 15.33], [0.85, 2.73, 17.53], [1.39, 6.96, 7.23], [5.57, 5.57, 9.15], [1.39, 6.96, 11.11], [0.0, 5.5, 13.05], [1.39, 6.8, 14.89], [0.93, 5.29, 17.77], [1.39, 9.74, 7.23], [5.57, 8.35, 9.15], [1.39, 9.74, 11.11], [0.01, 8.36, 13.09], [1.46, 9.76, 15.19], [0.05, 7.74, 16.95], [4.17, 1.39, 7.23], [2.78, 11.13, 9.15], [4.17, 1.39, 11.11], [2.8, 11.12, 13.09], [4.18, 1.55, 14.9], [2.84, 0.59, 16.94], [4.17, 4.18, 7.23], [2.78, 2.78, 9.15], [4.17, 4.17, 11.11], [2.79, 2.85, 13.05], [4.43, 4.14, 15.34], [3.75, 3.04, 17.78], [4.17, 6.96, 7.23], [2.78, 5.57, 9.15], [4.17, 6.96, 11.11], [2.79, 5.52, 13.05], [4.19, 6.79, 14.94], [3.6, 5.59, 17.54], [4.17, 9.74, 7.23], [2.78, 8.35, 9.15], [4.17, 9.74, 11.11], [2.8, 8.38, 13.1], [4.24, 9.71, 15.19], [2.74, 7.98, 16.84], [0.85, 3.74, 31.17], [3.64, 4.6, 31.16], [1.86, 5.64, 30.73], [4.64, 2.7, 30.73], [0.01, 0.95, 29.99], [2.79, 7.38, 29.99], [2.8, 1.92, 29.96], [0.01, 6.42, 29.96], [1.01, 8.33, 29.48], [3.79, 0.0, 29.48], [1.95, 10.26, 28.79], [4.73, 9.21, 28.8], [4.9, 3.68, 28.67], [2.11, 4.66, 28.66], [0.26, 5.6, 28.01], [3.05, 2.74, 28.02], [4.04, 0.87, 27.42], [1.26, 7.46, 27.42], [1.19, 1.89, 27.36], [3.97, 6.45, 27.37], [4.97, 8.35, 26.8], [2.19, 11.12, 26.8], [0.34, 10.26, 26.09], [3.13, 9.21, 26.1], [3.34, 3.65, 26.06], [0.56, 4.68, 26.06], [4.3, 5.57, 25.38], [1.51, 2.77, 25.38], [2.48, 0.84, 24.81], [5.26, 7.49, 24.81], [5.22, 1.93, 24.69], [2.44, 6.41, 24.69], [3.4, 8.33, 24.12], [0.62, 0.01, 24.11], [4.36, 10.26, 23.44], [1.57, 9.21, 23.44], [1.78, 3.64, 23.38], [4.56, 4.7, 23.39], [2.73, 5.55, 22.69], [5.51, 2.79, 22.68], [0.93, 0.88, 22.13], [3.71, 7.46, 22.13], [3.66, 1.9, 22.08], [0.88, 6.43, 22.08], [1.87, 8.27, 21.46], [4.65, 0.07, 21.46], [2.83, 10.19, 20.86], [0.05, 9.27, 20.86], [0.17, 3.66, 20.68], [2.95, 4.67, 20.69], [1.09, 5.51, 20.01], [3.88, 2.82, 20.01], [4.91, 0.97, 19.44], [2.12, 7.36, 19.44], [2.08, 1.82, 19.52], [4.85, 6.51, 19.52], [0.25, 8.28, 18.97], [3.03, 0.05, 18.97], [1.4, 9.91, 18.24], [4.19, 9.56, 18.23]], "relaxed_positions_A": [[1.39, 1.39, 7.23], [5.57, 11.13, 9.15], [1.39, 1.39, 11.11], [-0.02, 11.14, 13.06], [1.47, 1.48, 15.0], [5.39, 0.02, 16.74], [1.39, 4.18, 7.23], [5.57, 2.78, 9.15], [1.39, 4.17, 11.11], [0.04, 2.85, 13.1], [1.64, 4.2, 15.55], [0.67, 2.39, 17.36], [1.39, 6.96, 7.23], [5.57, 5.57, 9.15], [1.39, 6.96, 11.11], [0.01, 5.48, 13.09], [1.43, 6.78, 14.94], [1.43, 4.63, 18.41], [1.39, 9.74, 7.23], [5.57, 8.35, 9.15], [1.39, 9.74, 11.11], [-0.01, 8.3, 13.04], [1.35, 9.79, 14.98], [0.19, 7.38, 17.17], [4.17, 1.39, 7.23], [2.78, 11.13, 9.15], [4.17, 1.39, 11.11], [2.77, 11.18, 13.04], [4.21, 1.57, 14.94], [2.97, 0.96, 17.17], [4.17, 4.18, 7.23], [2.78, 2.78, 9.15], [4.17, 4.17, 11.11], [2.79, 2.87, 13.09], [4.42, 4.14, 15.55], [4.21, 3.71, 18.41], [4.17, 6.96, 7.23], [2.78, 5.57, 9.15], [4.17, 6.96, 11.11], [2.82, 5.5, 13.1], [4.25, 6.87, 15.0], [3.45, 5.95, 17.36], [4.17, 9.74, 7.23], [2.78, 8.35, 9.15], [4.17, 9.74, 11.11], [2.77, 8.33, 13.06], [4.14, 9.69, 14.98], [2.61, 8.32, 16.73], [0.83, 3.75, 31.33], [3.62, 4.6, 31.32], [1.84, 5.64, 30.89], [4.62, 2.7, 30.89], [-0.01, 0.96, 30.15], [2.77, 7.38, 30.15], [2.78, 1.92, 30.12], [-0.01, 6.42, 30.12], [0.99, 8.34, 29.64], [3.77, 0.01, 29.64], [1.93, 10.26, 28.96], [4.71, 9.21, 28.96], [4.88, 3.68, 28.83], [2.09, 4.66, 28.82], [0.24, 5.6, 28.18], [3.03, 2.74, 28.18], [4.02, 0.87, 27.58], [1.24, 7.47, 27.58], [1.17, 1.89, 27.53], [3.95, 6.45, 27.53], [4.95, 8.35, 26.96], [2.17, 11.12, 26.96], [0.32, 10.26, 26.26], [3.11, 9.21, 26.26], [3.32, 3.65, 26.22], [0.54, 4.69, 26.22], [4.28, 5.58, 25.54], [1.49, 2.77, 25.54], [2.46, 0.85, 24.97], [5.24, 7.49, 24.97], [5.2, 1.93, 24.85], [2.42, 6.41, 24.85], [3.38, 8.33, 24.28], [0.6, 0.01, 24.28], [4.34, 10.27, 23.58], [1.56, 9.2, 23.58], [1.81, 3.63, 23.56], [4.59, 4.71, 23.56], [2.74, 5.56, 22.88], [5.53, 2.78, 22.87], [0.93, 0.87, 22.27], [3.71, 7.47, 22.27], [3.69, 1.9, 22.23], [0.9, 6.45, 22.23], [1.88, 8.29, 21.56], [4.66, 0.05, 21.56], [2.82, 10.25, 20.96], [0.04, 9.23, 20.96], [0.19, 3.68, 20.91], [2.98, 4.67, 20.91], [1.12, 5.58, 20.25], [3.9, 2.76, 20.25], [4.88, 0.96, 19.54], [2.1, 7.38, 19.54], [2.09, 1.94, 19.55], [4.87, 6.4, 19.55], [0.24, 8.28, 19.04], [3.02, 0.06, 19.03], [1.42, 10.02, 18.3], [4.2, 9.46, 18.3]], "largest_force_eV_per_A": 0.036}, "notes_on_the_results": {"warnings": ["The joined cell has rearranged, moving an atom of Pt in Pt by 2.2 Å, and another search could end elsewhere."]}, "run_times": ["structure search with the learned potential PET-MAD and D3 (108 atoms): 191 s on 16 vCPUs (AMD EPYC).", "r²SCAN+rVV10 relaxation of a slab in our DFT code, 3 runs (48 to 108 atoms): 41 to 473 s each on 16 vCPUs (AMD EPYC, Intel Xeon).", "r²SCAN+rVV10 single point of a slab in our DFT code, 3 runs (48 to 108 atoms): 49 to 213 s each on 16 vCPUs (AMD EPYC, Intel Xeon)."]}